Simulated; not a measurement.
{"property": "binding of a point defect to a dislocation", "host": "AlSb", "host_structure": "zinc-blende", "dislocation": "90° Shockley partial", "burgers_vector": "1/6⟨112⟩, 2.52 Å long", "line": "⟨110⟩", "glide_plane": "{111}", "core": "Al core", "form": "glide set, with the double-period reconstruction", "defect": "interstitial Cu", "series": ["Interstitials at the 90° Shockley partial (Al core; double period) in AlSb, by defect", "Interstitial Cu at the dislocations of AlSb, by dislocation"], "definition": "The defect's energy in the perfect crystal less that at its best place found at the core, each over the same cell without it, so that a positive value means attraction. The defect is defined by the atoms added and removed, and may take any shape. The main value has the Fermi level at the middle of each method's own gap, and on each side the charge that HSE06 makes stable there, among those found. The cores' own bands keep their filling.", "cell": "A periodic cell of 576 atoms, 17.5 Å long along the line, has two straight dislocations of opposite sign, joined by a ribbon of intrinsic stacking fault. Each lies 21 Å from the nearest other, and the cell was strained to cancel its mean stress, except along the line. The two cores are chemically unlike, and can carry opposite charges, which shifts each one's electrostatic potential. One dislocation takes the defect.", "method": "Plane-wave PAW DFT in our DFT code, at 0 K, with no vibrations or spin–orbit coupling. Every run has a cutoff of 330 eV (the middle of its fade, and below the program's default for many elements), with our DFT code's larger frozen core for Sb, and Gaussian smearing of 0.01 eV. r²SCAN relaxed the structures, at its own lattice. The values in HSE06 and a dielectric-dependent r²SCAN hybrid (9.7% exact exchange, which is 1/ε∞ in r²SCAN) are single points on those. Each supercell's energy follows our DFT code's search for lower electronic states, magnetic ones included. The reference is a perfect supercell of 576 atoms with the same length along the line. Forces are under 0.02 eV/Å, at the k-point (¼, ¼, ¼). Charged cells have Kumagai and Oba's correction, with r²SCAN's static permittivity (a mean of 11.6), and the two cells are aligned by the potential at the atoms farthest from the cores. A charge counts only where our own test finds its carriers bound to the defect, and not spread through the cell or along a core. A carrier that only a hybrid's own relaxation would trap is missed.", "search": "At the core the learned potential PET-MAD made 96 relaxations, from unlike hollows and other places and from random leaps. At each charge of the main search another learned potential relaxed 76 starts. In 168 more in all, the interstitial had changed places with a near atom. DFT relaxed 17 structures: the lowest of those, and at other charges its own lowest and some with a bond opened. The perfect crystal was searched likewise, with 13 in DFT.", "known_errors": "This kind of calculation missed its small check against measurements. In Si, r²SCAN binds neutral O 44% and neutral B 90% more strongly than measured, and neutral Au 53% more weakly, though measurements average over sites. A weaker check of sites, mostly against images of nitride alloys, passed with 9 of 10: in eight cases in GaN, AlN and diamond (four from one experiment) r²SCAN puts the solute on the observed side of the core, as its size alone would, and in GaN it picks the dislocation that gathers more Al, but not the one that gathers more Mg. Binding energies in other hosts, and the charge levels, are unchecked. In 15 repeats, a cell with 1.8 times the atoms changed r²SCAN's binding by 0.025 eV (3%) on average, and by up to 0.08 eV (20%) for a charged dopant in GaAs. In 5, a longer line changed it by 0.016 eV (1%) on average. In 29 random cases, two searches from different seeds, one twice as wide and neither with exchanges of atoms, gave main values within 0.05 eV in 25. For a vacancy and an interstitial in SiC they differed by 0.6 and 0.7 eV (19 and 66%). In 6 cases the energy at some charge differed by over 0.1 eV, so the other charges and the levels are less sure. On 67 bindings in 14 semiconductors, r²SCAN in VASP differed by 0.024 eV (2%) on average, and at most by 0.18 eV (43%), for Cu in InP. That leaves out five in which VASP ended in another spin state, and those in which it gave no value. In 58 tests of r²SCAN, PBEsol and RPBE on small cells, these settings gave forces within 0.5% of those at 600 eV with the default cores.", "doubts": ["A charged defect's binding here includes the electrostatic potential of a charged line, which depends on the distance to the other core, and in a real crystal on its screening."], "charge": {"at_the_core": 1, "in_the_perfect_crystal": 1}, "binding_energy_eV": {"r²SCAN": 0.89, "HSE06": 0.86, "dielectric-dependent r²SCAN hybrid": 0.89}, "agreement": "All find attraction. They span 0.03 eV, or 3% of their mean size.", "by_charge": {"+3": {"r²SCAN at the core": "3 Al + 2 Sb at 2.46–2.65 Å, 0.0 μB, but not stable while the clean core is neutral, so the core itself may hold these carriers", "r²SCAN in the perfect crystal": "leaves holes in a band"}, "+2": {"r²SCAN at the core": "3 Al + 2 Sb at 2.45–2.64 Å, 1.0 μB, but not stable while the clean core is neutral, so the core itself may hold these carriers", "r²SCAN in the perfect crystal": "not calculated"}, "+1": {"r²SCAN at the core": "3 Al + 2 Sb at 2.46–2.65 Å, 0.0 μB", "r²SCAN in the perfect crystal": "3 Sb + 3 Al at 2.62 Å, 0.0 μB", "binding_eV": {"r²SCAN": 0.89, "HSE06": 0.86}}, "0": {"r²SCAN at the core": "leaves electrons in a band", "r²SCAN in the perfect crystal": "3 Al + 3 Sb at 2.55–2.78 Å, 1.0 μB"}, "−1": {"r²SCAN at the core": "changes the other dislocation's bonds, probably by passing carriers to it", "r²SCAN in the perfect crystal": "1 Al + 4 Sb at 2.37–2.67 Å, 0.0 μB"}, "−3": {"r²SCAN at the core": "not calculated", "r²SCAN in the perfect crystal": "leaves electrons in a band"}}, "charge_levels": {"about": "Transitions between the charges that count, in eV above the perfect crystal's valence edge, so with no shallow, hydrogen-like ones. HSE06 has only the charges that r²SCAN makes stable, or nearly so, in or near its gap, at the core or in the crystal. The core's are given only within the window in which the clean core stays neutral, as judged by the clean array's bands and by opening a bond to trap two carriers.", "r²SCAN": {"crystal's_gap": 1.52, "in_the_perfect_crystal": {"+1/−1": 1.04}, "window": [0.31, 0.85], "at_the_core": "none found", "binding_eV_with_the_Fermi_level_at_the_window's_ends": [0.89, 0.89]}, "HSE06": {"crystal's_gap": 1.79, "in_the_perfect_crystal": {"+1/−1": 1.24}, "window": [0.37, 1.15], "at_the_core": "none found", "binding_eV_with_the_Fermi_level_at_the_window's_ends": [0.86, 0.86]}}, "by_place": {"about": "r²SCAN's binding at each unlike place that it relaxed, with the charge +1 there and in the perfect crystal.", "columns": ["x from the core's middle (Å)", "y", "the clean site's volume (% over the crystal's)", "nearest atoms", "binding (eV)"], "rows": [[-0.9, 0.7, -1.4, "3 Al + 2 Sb at 2.46–2.65 Å", 0.89], [0.9, 0.7, -1.0, "3 Al + 2 Sb at 2.46–2.66 Å", 0.89], [-1.5, -1.5, 2.6, "3 Al + 2 Sb at 2.44–2.69 Å", 0.66], [0.2, -1.8, 2.9, "3 Al + 3 Sb at 2.56–2.80 Å", 0.55], [-5.2, 1.5, -1.9, "3 Al + 3 Sb at 2.54–2.68 Å", 0.5]]}, "structures_in_r²SCAN": {"about": "Of the main states. Atoms are given in Å from the guest, with z along the line, and at the core y normal to {111}. The crystal's nearest neighbours are 2.68 Å apart. An interstitial's clean site is the six nearest atoms of the clean cell. A Löwdin charge depends on its basis, and suits only a comparison of the two places.", "clean_core": {"period_ang": 8.74, "in_8.74_ang_of_line": {"rings_of_3_4_5_or_7_atoms": {"5": 4, "7": 8}, "atoms_without_their_four_usual_neighbours": {"Al bonded to 1 Al and 3 Sb": 4}}, "shortest_and_longest_bonds_ang": {"Al–Sb": [2.62, 2.8], "Al–Al": [2.6, 2.6]}, "least_and_greatest_bond_angle_deg": [91, 136]}, "at_the_core": {"ang_from_the_core's_middle": 1.2, "side": "the extra half-plane's (compressed)", "clean_site's_Voronoi_volume_percent_over_the_crystal's": -1.4, "electron's_potential_energy_at_the_clean_site_over_the_far_atoms'_eV": 0.64, "nearest_atoms": "3 Al + 2 Sb at 2.46–2.65 Å", "host_atoms_that_moved_over_0.3_bonds": 0, "Lowdin_charge_e": 0.72, "moment_added_to_the_cell_muB": 0.0, "charge_correction_eV": 0.06, "atoms": ["Cu 0.00 0.00 0.00", "Al 0.30 -0.37 2.41", "Al -2.21 -0.26 1.09", "Sb 1.90 -1.60 0.59", "Sb 0.80 2.14 -1.32", "Al 1.69 -0.44 -2.00", "Al -0.38 3.14 0.90", "Sb -2.88 2.31 0.95", "Sb 0.85 2.18 3.03", "Sb -3.40 -1.41 -1.09", "Sb 0.09 -1.48 -3.87", "Al -2.41 -0.61 -3.41", "Al 1.09 -4.16 0.86", "Al 4.35 -0.59 1.00", "Al 3.31 3.07 -1.23", "Al -0.37 3.04 -3.54"]}, "in_the_perfect_crystal": {"nearest_atoms": "3 Sb + 3 Al at 2.62 Å", "host_atoms_that_moved_over_0.3_bonds": 0, "Lowdin_charge_e": 0.74, "moment_added_to_the_cell_muB": 0.0, "charge_correction_eV": 0.06, "atoms": ["Cu 0.00 0.00 0.00", "Sb 1.94 1.37 -1.11", "Sb -1.94 1.37 1.12", "Sb -0.64 -2.28 -1.11", "Al 0.66 2.27 1.14", "Al -1.92 -1.38 1.14", "Al 1.95 -1.38 -1.09", "Sb -1.89 1.33 -3.26", "Al 0.63 2.24 -3.30", "Al -1.91 -1.34 -3.30", "Al -3.17 2.24 -1.11", "Al 1.91 -1.35 3.30", "Sb 1.91 1.33 3.31", "Sb -0.62 -2.25 3.31", "Sb 3.17 -2.25 1.12"]}}, "run_times": ["r²SCAN relaxation of the host alone in the dipole's cell, with a search for lower electronic states, in our DFT code (576 atoms): 659 s on 32 vCPUs (AMD EPYC).", "a search of a defect's sites and shapes, with the learned potential PET-MAD, 2 runs (576 atoms): 221 to 497 s each on 16 vCPUs (Intel Xeon).", "r²SCAN relaxation of the defect in the dipole's cell, with a search for lower electronic states, in our DFT code, 17 runs (577 atoms): 59 to 423 s each on one H100.", "relaxations with a learned potential, and not DFT, 15 runs (577 atoms): 3 to 20 s each on one shared H100.", "HSE06 single point of the defect in the dipole's cell, with a search for lower electronic states, in our DFT code, 3 runs (577 atoms): 91 to 340 s each on one H100.", "HSE06 single point of the host alone in the dipole's cell, with a search for lower electronic states, in our DFT code (576 atoms): 63 s on one H100.", "r²SCAN relaxation of carriers that the clean core traps, in the dipole's cell, with a search for lower electronic states, in our DFT code, 2 runs (576 atoms): 35 to 84 s each on one H100.", "HSE06 single point of carriers that the clean core traps, in the dipole's cell, with a search for lower electronic states, in our DFT code (576 atoms): 69 s on one H100.", "dielectric-dependent r²SCAN hybrid single point of the defect in the dipole's cell, with a search for lower electronic states, in our DFT code (577 atoms): 106 s on one H100.", "dielectric-dependent r²SCAN hybrid single point of the host alone in the dipole's cell, with a search for lower electronic states, in our DFT code (576 atoms): 90 s on one H100.", "r²SCAN relaxation of the host alone in the perfect supercell, with a search for lower electronic states, in our DFT code (576 atoms): 31 s on one H100.", "r²SCAN relaxation of the defect in the perfect supercell, with a search for lower electronic states, in our DFT code, 13 runs (577 atoms): 45 to 68 s each on one H100.", "HSE06 single point of the defect in the perfect supercell, with a search for lower electronic states, in our DFT code, 3 runs (577 atoms): 81 to 93 s each on one H100.", "HSE06 single point of the host alone in the perfect supercell, with a search for lower electronic states, in our DFT code (576 atoms): 67 s on one H100.", "dielectric-dependent r²SCAN hybrid single point of the defect in the perfect supercell, with a search for lower electronic states, in our DFT code (577 atoms): 98 s on one H100.", "dielectric-dependent r²SCAN hybrid single point of the host alone in the perfect supercell, with a search for lower electronic states, in our DFT code (576 atoms): 93 s on one H100."]}